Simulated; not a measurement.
{"formula": "Rh3Pt2Ga3", "space_group": "Immm", "property": "relaxed structure and formation energy", "method": {"name": "r²SCAN", "program": "our DFT code", "known_error": "On alloys and other crystals with few anions or none in our tests, it missed measured formation enthalpies by 0.05 eV per atom and volumes by 1.5% on average. Its competing phases and elements may have used any of our builds. Put on one zero, their energies agreed within 0.13 meV per atom in nine of ten, but about one magnetic run in fifty ended in another state."}, "notes": ["A learned potential took the relaxation's first steps, and DFT finished it. No distortion of lower symmetry was looked for, except any that an order of spins or orbitals brings, so the crystal may be unstable against one.", "The values with spin–orbit coupling rest on a further run, with no atom moved. All the others leave it out. In our tests on six compounds, our DFT code and VASP differed by 0.01 eV per atom on average in the coupling's effect on the formation energy.", "The hull is built from a list of measured and predicted phases of these elements, in the same method. Most of those were relaxed by a learned potential and then loosely by DFT, which in a few left the potential's cell as it was.", "In our tests the cohesive energies of 22 transition metals missed by 0.4 eV per atom on average, and a compound carries its elements' errors in proportion.", "The states at the Fermi level are averaged over about 0.1 eV.", "A label such as Rh1 counts that element's sites, in the structure's order.", "The formation energy is relative to fcc Rh, fcc Pt and α-Ga.", "Our list of phases has no other structure of this formula, so none was compared."], "caution": "Some of these results are doubtful; see the notes after them.", "values": {"formation_energy_eV_per_atom": -0.553, "energy_above_hull_meV_per_atom": 40, "cohesive_energy_eV_per_atom": 5.08, "band_gap_eV": 0.0, "states_at_fermi_level_per_eV_per_atom": 0.62, "unenhanced_sommerfeld_coefficient_mJ_per_K2_per_mol_of_atoms": 1.45, "density_g_per_cm3": 13.32, "volume_Å3_per_atom": 14.15, "magnetic_order": "none", "list_of_orders": [{"order": "parallel spins", "energy_meV_per_magnetic_atom": -0.9}, {"order": "no moments", "energy_meV_per_magnetic_atom": 0}], "formation_energy_with_spin_orbit_eV_per_atom": -0.541, "band_gap_with_spin_orbit_eV": 0.0, "states_at_fermi_level_with_spin_orbit_per_eV_per_atom": 0.61, "dimensions_of_bonding": 3, "is_polar": false, "nearest_neighbours_Å": {"Pt–Ga": 2.5, "Rh–Ga": 2.54}, "neighbours": {"Rh1": "8 Ga (4 at 2.57 and 4 at 2.63 Å) and 6 Rh (4 at 2.98 and 2 at 3.00 Å)", "Rh2": "6 Ga (2 at 2.54 and 4 at 2.63 Å), 4 Pt at 2.98 Å and 4 Rh (2 at 2.98 and 2 at 3.00 Å)", "Pt": "2 Ga at 2.50 Å, 6 Pt (4 at 2.68 and 2 at 3.00 Å) and 4 Rh at 2.98 Å", "Ga1": "8 Rh (4 at 2.54 and 4 at 2.63 Å) and 6 Ga (2 at 3.00 and 4 at 3.01 Å)", "Ga2": "2 Pt at 2.50 Å, 6 Rh (2 at 2.57 and 4 at 2.63 Å) and 4 Ga (2 at 3.00 and 2 at 3.01 Å)"}, "lowest_mixture_of_other_formulas": [{"formula": "RhPtGa", "space_group": "Pnma", "share_of_atoms": 0.75, "formation_energy_eV_per_atom": -0.548, "structure_is_by_analogy": true}, {"formula": "RhGa", "space_group": "Pm-3m", "share_of_atoms": 0.25, "formation_energy_eV_per_atom": -0.727, "structure_is_from": "the Materials Project"}], "energy_above_that_mixture_meV_per_atom": 40}, "structure": {"cell": {"a": 2.998, "b": 4.326, "c": 17.452}, "sites": [["Rh", "2a", 0, 0, 0], ["Rh", "4j", 0.5, 0, 0.3824], ["Pt", "4i", 0, 0, 0.2348], ["Ga", "2c", 0.5, 0.5, 0], ["Ga", "4j", 0.5, 0, 0.1199]], "relaxed_in": "r²SCAN", "before_relaxation": {"source": "a calculated one from the Alexandria database", "space_group": "Immm", "cell": {"a": 3.012, "b": 4.384, "c": 17.666}, "sites": [["Rh", "2a", 0, 0, 0], ["Rh", "4j", 0.5, 0, 0.3824], ["Pt", "4i", 0, 0, 0.2361], ["Ga", "2c", 0.5, 0.5, 0], ["Ga", "4j", 0.5, 0, 0.1205]]}}, "notes_on_the_results": {"notes": ["This is the lowest state found from eight collinear starts. The list's distances and energies, per Rh, are from rougher runs with fewer k-points, on the structure relaxed from parallel spins. With the two compared states relaxed and with the full k-points, the lowest of them loses its moments."]}, "run_times": {"relaxation_and_ground_state": ["The learned potential PET-MAD, first guess at the structure, which DFT may not use (8 atoms): 21 s on 4 vCPUs (AMD EPYC).", "Our DFT code, r²SCAN single point, 9 runs (8 atoms): from 9 s (336 k-points, light settings) to 22 s (768 k-points) on 4 vCPUs (AMD EPYC), summing to 2.4 min.", "Our DFT code, r²SCAN single point, 6 runs (spin-polarised): from 17 s (16 atoms, 168 k-points, light settings) to 23 s (8 atoms, 768 k-points) on 16 vCPUs (AMD EPYC), summing to 2.0 min.", "Our DFT code, r²SCAN relaxation, 3 runs (8 atoms): from 14 s (768 k-points, 5 steps) to 25 s (400 k-points, spin-polarised, 7 steps) on 16 vCPUs (AMD EPYC), summing to 59 s.", "Our DFT code, r²SCAN single point with band energies (8 atoms, 405 k-points, bands at 340 k-points): 10 s on 16 vCPUs (AMD EPYC).", "Our DFT code, r²SCAN single point with density of states (8 atoms, 200 k-points, 1,600-point k-mesh for the density of states): 11 s on 16 vCPUs (AMD EPYC).", "Our DFT code, r²SCAN+SOC single point with density of states (8 atoms, 200 k-points, 1,600-point k-mesh for the density of states): 25 s on 16 vCPUs (AMD EPYC).", "Together these used 71 vCPU-minutes."]}}